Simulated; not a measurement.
{"fragment": "Mo(CH2CHCHCH2)(CH2CHCCH2)", "formula": "MoC8H11", "face": "Mo(110)", "about": "Part of a network of reactions for the thermal atomic layer deposition of Mo on itself. The slab was cut from the crystal at rev-vdW-DF2's lattice (a = 3.149 Å), and is 6.7 Å thick, with its lowest 50% of atoms held. In rev-vdW-DF2's tests of this slab with Cl, CO and an adatom, a finer k-mesh than the energies' moved an energy of adsorption by up to 0.03 eV (1.5%), a wider cell (where the site was the same) by 0.02 eV (0.8%), and more held layers by 0.02 eV (0.9%), where the percentages are of those energies' mean size. ", "method": "Plane-wave PAW DFT. rev-vdW-DF2 made the structures and vibrations, from starts that learned potentials proposed, and r²SCAN+rVV10, optB88-vdW and RPBE are single points on those structures. optB88-vdW is close kin to rev-vdW-DF2, so their agreement shows little, and RPBE has no dispersion, so it binds large fragments too weakly. A star marks what is adsorbed. Each fragment is alone in its cell on a clean face, where a film that grows is crowded and rough. Energies are electronic, with no zero-point energy unless they say so. The slab is Mo64, with its lowest 32 atoms held, in a cell of 1.12 nm² by 25 Å, with a dipole correction. Its k-mesh is 2×2 shifted for structures and 3×3 for energies, which are extrapolated from a Gaussian smearing of 0.2 eV. Each energy had a search for lower electronic states. rev-vdW-DF2's also tested for a magnet, and the other methods have spin only where it found one. Free molecules and solids were relaxed in rev-vdW-DF2 too, in cells and meshes of their own, and each method has one cutoff for them and the slab. Atoms count as bonded within 1.22 times the sum of their covalent radii plus 0.1 Å, and hollows of different stacking aren't told apart. Wavenumbers are with the slab held still, so by the reduced mass the stretch of a bond to one of its atoms is too low, by up to about half where that atom is much the lighter.", "search": "The learned potential PET-MAD relaxed 112 starts, which were made by docking it at random sites. It then tried 96 changes to the lowest. Another learned potential relaxed 144 more starts. DFT relaxed 6 of the proposed structures. Its state came from none of those searches' starts, but from a second search or a saddle's descent.", "known_errors": ["Against 9 binding energies of H, O and small molecules on Ru, Rh and Ir, derived from measurements, the mean absolute error was 0.33 eV (29% of the mean size) in rev-vdW-DF2, 0.49 (43%) in r²SCAN+rVV10, 0.33 (29%) in optB88-vdW and 0.29 (25%) in RPBE. In rev-vdW-DF2, all of them were too strong. RPBE's error is mostly that of NH₃ and two alkanes, which it binds too weakly or not at all. In rev-vdW-DF2, 7 differences between them of over 0.2 eV (0.61 on average) were 25% off, and 100% had the right sign. So rev-vdW-DF2 missed our pass mark (0.2 eV and 25%, with differences under 50% off and 85% right in sign). Trends between faces are barely tested. No measured case had a halogen, a precursor or a large ligand, or was on Mo or a compound.", "In all 26 whole reactions that were checked against tabulated enthalpies (of metal halides, carbonyls and RuO₄), all four methods put the way from the gaseous precursor to the film too far uphill, by a mean 1.6 to 1.9 eV a molecule (47% to 57% of the mean size). Their spread doesn't show this error, and how it's shared among the steps is unknown.", "A random 75 early fragments were searched again, about three times as hard and from another seed. In rev-vdW-DF2 that found a state over 0.1 eV lower (3% of a mean formation energy) in 6 of them, by at most 0.8 eV. The larger ones among them had had about 50 to 65 starts on PET-MAD, where later ones have 112."], "first_starts_that_became_something_else_on_PET-MAD": {"Mo(CH2CHCHCH2)(CH2CCCH2)* + H*": 6, "Mo(CH2CHCHCH2)(CH2CCHCH)* + H*": 5, "MoH(CH2CHCCH2)(CH2CHCHCH)*": 1, "Mo(CH2CHCCH2)(CH2CH)2*": 1, "others": 2}, "formation_energy_eV": {"reaction": "Mo(solid) + 8 CH4(g) → Mo(CH2CHCHCH2)(CH2CHCCH2)* + 10.5 H2(g)", "rev-vdW-DF2": 5.32, "r²SCAN+rVV10": 5.88, "optB88-vdW": 5.52, "RPBE": 8.67, "range": "3.35 eV, 53% of their mean size (0.56 eV without RPBE)", "signs": "agree"}, "in_rev-vdW-DF2": {"bonded": "Mo to 4 Mo; C to 1 Mo (×3); C to 2 Mo (×3); C to 3 Mo (×2); H to 1 Mo", "bonds_to_the_slab_Å": {"Mo1–Mo(s)": [2.42, 2.45, 2.86, 2.94], "C2–Mo(s)": [2.24], "C5–Mo(s)": [2.42, 2.46], "C7–Mo(s)": [2.13], "C9–Mo(s)": [2.34, 2.38, 2.57], "C12–Mo(s)": [2.33, 2.45, 2.45], "C15–Mo(s)": [2.12], "C16–Mo(s)": [2.46, 2.49], "C18–Mo(s)": [2.37, 2.43], "H19–Mo(s)": [2.17]}, "own_bonds_Å": {"C2–C5": 1.48, "Mo1–C7": 2.56, "C5–C7": 1.49, "C7–C9": 1.5, "Mo1–C15": 2.18, "C12–C15": 1.51, "C15–C16": 1.46, "C16–C18": 1.45}, "bader_charge_e": -2.26, "bader_charges_e": {"Mo1": 0.38, "C2": -0.28, "C5": -0.23, "C7": -0.3, "C9": -0.41, "C12": -0.42, "C15": -0.47, "C16": -0.2, "C18": -0.32}, "work_function_eV": {"clean": 4.84, "with_it": 3.97}, "d_band_centre_of_the_bonded_atoms_when_clean_eV": -0.21, "largest_move_of_a_slab_atom_Å": 0.19, "wavenumbers_cm-1": "91 120 141 182 190 221 224 240 263 290 315 342 350 362 395 413 437 536 537 539 569 600 633 660 670 737 777 826 853 861 916 934 957 996 1000 1024 1034 1063 1081 1109 1111 1189 1191 1276 1286 1300 1335 1357 1381 2597 2654 2665 2714 2715 2766 2903 2947 2976 3028 3030", "poses_and_their_eV_above_it_on_the_structures_mesh": [["Mo to 4 Mo; C to 1 Mo (×3); C to 2 Mo (×3); C to 3 Mo (×2); H to 1 Mo", 0.0], ["Mo to 4 Mo; C to 1 Mo (×3); C to 3 Mo; C to 2 Mo (×3); H to 1 Mo (×2)", 0.32], ["Mo to 4 Mo; C to 3 Mo; H to 1 Mo (×3); C to 1 Mo (×2); C to 2 Mo (×2)", 0.44], ["Mo to 4 Mo; C to 3 Mo; H to 1 Mo (×2); C to 1 Mo; C to 2 Mo (×4)", 0.45], ["Mo to 4 Mo; C to 3 Mo (×2); H to 1 Mo (×3); C to 1 Mo (×2); C to 2 Mo", 0.53], ["Mo to 4 Mo; C to 1 Mo (×2); C to 3 Mo (×2); H to 1 Mo (×4); C to 2 Mo", 0.63]], "structure_Å": "Mo1 0.00 0.00 1.90; C2 -3.39 3.65 2.24; H3 -3.22 4.60 2.78; H4 -4.32 3.18 2.58; C5 -2.19 2.79 2.16; H6 -1.27 3.26 2.54; C7 -2.16 1.31 2.29; H8 -1.64 0.90 3.21; C9 -3.41 0.61 1.84; H10 -3.47 -0.44 2.23; H11 -4.34 1.15 2.17; C12 1.37 -2.85 1.79; H13 2.19 -3.55 2.15; H14 0.38 -3.25 2.15; C15 1.63 -1.42 2.19; C16 3.08 -1.20 2.19; H17 3.66 -2.08 2.51; C18 3.85 0.02 2.09; H19 3.23 0.96 2.18; H20 4.74 0.08 2.72; Mo(s) -0.99 -1.21 0.03; Mo(s) -1.95 1.36 0.18; Mo(s) 1.76 -1.31 0.08; Mo(s) 0.84 1.32 0.06; Mo(s) -2.81 3.86 0.09; Mo(s) -3.68 -1.22 0.06; Mo(s) -4.64 1.35 -0.05; Mo(s) -0.09 -3.75 0.03; Mo(s) 2.70 -3.88 0.01; Mo(s) 4.45 -1.20 0.14; Mo(s) 3.54 1.33 0.06"}, "run_times": ["a search for a fragment's poses with the learned potential PET-MAD (84 atoms): 740 s on 16 vCPUs (AMD EPYC).", "relaxations with a learned potential, and not DFT (84 atoms): 32 s on one shared H100.", "rev-vdW-DF2 relaxation of a slab, 7 runs (64 to 84 atoms): 29 to 416 s each on 16 vCPUs (AMD EPYC).", "rev-vdW-DF2 single point on a slab, with a search for lower electronic states, 3 runs (64 to 84 atoms): 20 to 787 s each on 16 vCPUs (AMD EPYC).", "r²SCAN+rVV10 single point on a slab, with a search for lower electronic states, 2 runs (64 to 84 atoms): 147 to 166 s each on 16 vCPUs (AMD EPYC).", "optB88-vdW single point on a slab, with a search for lower electronic states, 2 runs (64 to 84 atoms): 41 to 62 s each on 16 vCPUs (AMD EPYC).", "RPBE single point on a slab, with a search for lower electronic states, 2 runs (64 to 84 atoms): 45 to 69 s each on 16 vCPUs (AMD EPYC, Intel Xeon).", "rev-vdW-DF2 force constants of an adsorbate by finite differences in the DFT code, 4 runs (84 atoms): 421 to 630 s each on 16 vCPUs (AMD EPYC)."]}